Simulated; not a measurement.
{"formula": "Sb4Se3S3", "space_group": "Pmc2_1", "property": "point defect", "of": {"defect": "N on S's site", "site": ["S", "2b", 0.5, 0.4454, 0.2651]}, "method": {"name": "HSE06 supercell at one k-point, with the atoms held where r²SCAN+rVV10 left them after a search in PBEsol, and corrected for its size", "program": "VASP 6.6.1, with our DFT code for the band gap and the permittivities, and pydefect 0.10.1 for the correction", "known_error": "Only two deep acceptors' levels were checked, which were 0.06 and 0.13 eV deeper than measured."}, "notes": ["Charges from +3 to −1 were calculated, in a supercell of 60 atoms whose images lie 11.4 Å apart. There, at one mean-value k-point, away from Γ, VASP relaxed 19 defect structures with PBEsol, and then, with r²SCAN+rVV10, the best at each charge that the defect held. A relaxation stops, often at its first step in the second functional, once it is predicted to gain under 4 meV more in the first or 8 meV in the second, and that gain is counted. One that runs out of steps may have up to 50 meV left. The size correction (after Kumagai and Oba) uses a static permittivity of 12 to 130 by axis. Of three sites it is on the one that is lowest at a charge of −1, by 0.17 and 0.17 eV in PBEsol. Its other charges were started only there, and on another site its levels may differ.", "The remaining notes are on the crystal's structure and ground state.", "Without spin–orbit coupling, a narrow gap in r²SCAN+rVV10 of a compound of Sb, Te, Hg or Tl can be too wide as well as too narrow."], "caution": "Some of these results are doubtful; see the notes after them.", "values": {"host_band_gap_eV": 1.49, "stable_charges": null, "transition_levels": [{"charges": "+3/-1", "above_valence_band_eV": null, "below_conduction_band_eV": null}]}, "structure": {"cell": {"a": 3.913, "b": 11.407, "c": 11.611}, "sites": [["Sb", "2a", 0, 0.0885, 0], ["Sb", "2a", 0, 0.2937, 0.3222], ["Sb", "2b", 0.5, 0.2098, 0.6225], ["Sb", "2b", 0.5, 0.4212, 0.9395], ["Se", "2a", 0, 0.049, 0.6869], ["Se", "2a", 0, 0.3815, 0.5285], ["Se", "2b", 0.5, 0.1233, 0.4152], ["S", "2a", 0, 0.3099, 0.8472], ["S", "2b", 0.5, 0.1968, 0.0932], ["S", "2b", 0.5, 0.4454, 0.2651]], "relaxed_in": "r²SCAN+rVV10", "starting_structure": "a calculated one from the Materials Project"}, "ground_state": {"method": "r²SCAN+rVV10", "program": "our DFT code", "energy_above_hull_meV_per_atom": 7, "magnetic_order": "none"}, "notes_on_the_results": {"notes": ["VASP then ran HSE06 on four of the defect's structures and on the perfect cell, with the atoms held. Those are the states that were stable in r²SCAN or might become so, and the hybrid hasn't tested any other charge. The valence-band top is the perfect cell's highest level, moved by r²SCAN's step from its k-point to the true top, and the gap of 1.5 eV is HSE06's by our DFT code. These values leave out spin–orbit coupling, which narrows the ground state's gap by 0.05 eV.", "As the Fermi level rises through the gap, the defect's charge seems to go from +3 to −1. (+3/−1) isn't settled: at a charge of 0, no state was found that holds its hole, but with a calculated band mass of 11 free-electron masses that would be bound too tightly for a hydrogen-like model. Whatever that state's energy, the charges +1 and −1 cross 0.25 eV above the valence-band top and 1.24 eV below the conduction-band bottom, so the acceptor level is at least that deep. The charge of +3 may not be stable at all, since the state at a charge of 0 may lie lower.", "Counting from the valence-band top, the study from r²SCAN+rVV10's energies, in the same gap, has (+3/−1) unsettled at 0.28 eV. Not all of that study's levels are settled.", "At a charge of −1, it has 3 Sb at 2.10 to 2.13 Å, where S had 3 Sb at 2.53 to 2.69 Å, and lies 0.5 Å off the site. At a charge of +3, with two unpaired electrons and 44% of the atoms' spin on one N, it has 1 S at 1.60 Å and 2 Sb at 2.35 to 2.41 Å, where S had 3 Sb at 2.53 to 2.69 Å (of which 1 Sb is now 4.61 Å away), and lies 1.7 Å off the site.", "At a charge of +3, HSE06 leaves a force of 1.2 eV/Å, net of any in the perfect cell, on an atom, so that state might gain up to some tenths of an eV by relaxing.", "These further numbers aren't settled. By HSE06's own states, at +3, +2, +1 and −1, (+3/−1) lies 0.40 eV above the valence-band top.", "No charge more positive than +3 was calculated, though it may reach one, so a level may be missing. Each charge's spin was chosen at a k-point that splits degenerate levels, and in PBEsol unless another came close there, so a higher one may be the true one. Only the nearest neighbours are listed, so longer bonds may be left out."]}, "run_times": {"this_property": ["Our DFT code, r²SCAN single point, 2 runs (20 atoms): 11 s (20 k-points) and 1.7 min (90 k-points) on 4 vCPUs.", "Our DFT code, r²SCAN single point with band energies, 3 runs (20 atoms): from 8 s (48 k-points, bands at 4 k-points) to 37 s (20 k-points, bands at 60 k-points) on 16 vCPUs, summing to 73 s.", "Our DFT code, r²SCAN single point with band energies (20 atoms, 20 k-points, bands at 13 k-points): 23 s on 4 vCPUs (AMD EPYC 9R45).", "Our DFT code, HSE06 single point with band energies (20 atoms, 32 k-points, bands at 2 k-points): 2.9 min on 32 vCPUs (AMD EPYC).", "Our DFT code, r²SCAN DFPT Γ-point phonons, permittivity and Born charges with their ground state (20 atoms, 40 k-points, 160-point k-mesh for the density and further k-points of its own for the field's response): 13 s on one H100 GPU.", "Our DFT code, r²SCAN DFPT Γ-point phonons with their ground state (20 atoms, 162 k-points): 4.8 min on 16 vCPUs (AMD EPYC).", "pydefect, finite-size charge corrections, 28 runs: 2 to 4 s each on 4 vCPUs, summing to 74 s.", "Its runs, timed or not, include those on the perfect crystal, and the semilocal search for the defect's structures."]}}